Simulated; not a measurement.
{"subject": "SiGe with Se on 3.12% of the Ge sites (7.3×10²⁰ cm⁻³)", "series": ["Dopants on 3.12% of the Ge sites of SiGe (7.3×10²⁰ cm⁻³)", "Se on Ge in SiGe"], "host": {"name": "SiGe", "space_group": "F-43m", "conventional_vectors_ang": {"a": [5.547, 0.0, 0.0], "b": [0.0, 5.547, 0.0], "c": [0.0, 0.0, 5.547]}, "about": "Its lattice was relaxed beforehand in our DFT code, with r²SCAN. It's an ordered model of an alloy whose real crystals are usually disordered.", "conduction_edge_at": "0.83 of the way from Γ to X", "valence_edge_at": "Γ"}, "cell": {"about": "One neutral dopant in a periodic cell with the undoped lattice, so the dopants form an ordered array, all of them substitutional, with no pairs, clusters or compensating defects. It doesn't show whether so much can be dissolved, or how much of it would be active in a real sample. In particular, one neutral dopant can't form a negative DX centre by taking another's electron.", "formula": "Ge31Si32Se", "nearest_dopants_apart_ang": 11.1, "vectors_ang": [[11.094, 0.0, 0.0], [0.0, 11.094, 0.0], [0.0, 0.0, 11.094]]}, "structure": {"method": "r²SCAN in VASP 6.6.1 (our patched build), on a k-mesh of 3×3×3, through Γ, with our own optimiser. PBEsol first relaxed 6 starts with no symmetry in a cell of 64 atoms: the dopant on its site, with its neighbours moved out or in, with a bond broken in either of two ways, and shaken. r²SCAN then relaxed the lowest few there, each with the symmetry that it nearly had, and the best once more with no symmetry and a bond stretched. A form with less symmetry is taken only if it's lower by about 0.03 eV. In r²SCAN, a dopant whose valence differs from the replaced atom's began with a moment, and unless one is given lost it, or was lower without it. A hybrid's own relaxation, which wasn't run, might trap a carrier that this leaves free.", "known_error": "The search can miss a lower form for a dopant with two or more spare electrons. ", "site": "Ge site, beside 4 Si", "point_group": "-43m", "keeps_the_site's_symmetry": true, "dopant's_move_ang": 0.0, "bonds_ang": ["Si 2.554", "Si 2.554", "Si 2.554", "Si 2.554"], "the_replaced_atom's_bonds_ang": ["Si 2.402", "Si 2.402", "Si 2.402", "Si 2.402"], "atoms_near_the_dopant_ang": ["Se 0.000 0.000 0.000", "Si -1.474 -1.474 1.474", "Si -1.474 1.474 -1.474", "Si 1.474 -1.474 -1.474", "Si 1.474 1.474 1.474", "Ge -0.013 2.787 2.787", "Ge 0.013 2.787 -2.787", "Ge 0.013 -2.787 2.787", "Ge -0.013 -2.787 -2.787", "Ge 2.787 -0.013 2.787", "Ge 2.787 0.013 -2.787", "Ge 2.787 2.787 -0.013", "Ge 2.787 -2.787 0.013", "Ge -2.787 0.013 2.787", "Ge -2.787 -0.013 -2.787", "Ge -2.787 2.787 0.013", "Ge -2.787 -2.787 -0.013"]}, "lattice_strain": {"method": "r²SCAN in VASP 6.6.1 (our patched build): the doped cell's stress, less the undoped cell's and corrected for the plane waves' cutoff and the forces left on its atoms, over the host's stiffness. This is the strain that would free the cell, to first order, averaged over the dopant's orientations. It includes the free carriers' own effect. The bands below are at the undoped lattice, and the gap's further change is the undoped host's under this strain, in r²SCAN.", "known_error": "Against measured lattices, for 17 dopants in Si, Ge, diamond, GaAs, GaSb and two oxides, the median error in the strain over the dopants' density was 0.25 Å³, or 9%, with every sign right, which passed our check. In those oxides, Nb's in SrTiO₃ was 1% too large, and Sn's in In₂O₃ 37% too small. It has no layered host.", "mean_linear_strain_percent": 0.109, "linear_strain_over_the_dopants'_density_ang3": 1.49, "gap's_further_change_eV": 0.005}, "bands": {"method": "Each method is a self-consistent run in VASP 6.6.1 (our patched build) on the structure above, with a Gaussian smearing of 0.08 eV and no spin–orbit coupling. Our own script unfolds its orbitals by projecting them on the host's Bloch states. A doped cell's band edge is where most of the weight of the host's edge state has gone, so the dopant's own states may lie in the gap beyond it. Where the dopant splits degenerate states, an edge or valley is the mean of those that fold onto one k-point of the cell. Changes are from the same cell with no dopant, and an edge's own shift is against the mean potential at the cores of the host's atoms beyond the dopant's neighbours. A share on an atom is that of the weight within all the atoms' spheres. Carriers count as free where over half of their orbital (or 35%, if that gives a whole number of them) lies on the host's few states nearest the edge, or nearly all on its nearest dozen, and the edge itself holds some. Two filled orbitals that share one such state evenly count as one. The plane waves reach 330 eV, with the PAW files Ge_GW, Se_GW and Si_GW. Levels are from the doped cell's valence edge, and their ranges are over the k-points that were run. The dopant's own are the states with over a quarter of their weight on it, within the energies that were looked at. For these levels, an edge that isn't well defined is taken as the undoped cell's, aligned by the potential at the cores, or, in a cell with no free carriers or partly filled band, as its lowest empty level, if that is higher.", "known_error": "Which of a dopant's carriers are bound, and its own levels, weren't checked against measurements, and one dopant in a cell can't be a mixture of charge states. Mo on 6.25% of In₂O₃'s In sites has no free electrons here in HSE06, though measured Mo-doped films have 2 to 5×10²⁰ cm⁻³. In our tests on F in ZnO and Al in Si, a cutoff of 620 eV with finer grids moved the meta-GGAs' change of gap, Fermi level and mass by at most 1%. For Al in 54 atoms of Si, a finer k-mesh moved HSE06's by 3%, 1% and under 1%. The array's shape matters. For 147 dopants in two shapes of cell, scaled to one concentration, r²SCAN's change of gap differed by a median of 0.012 eV (28% of it), and for one in ten by over 0.04 eV, or more than its own size.", "HSE06, a screened hybrid": {"k_mesh": "2×2×2, shifted off Γ", "spin": "It was run without spin.", "outcome": "The dopant mixes so strongly with the host's conduction band that its electrons are neither clearly free nor clearly bound, so they are given no number, Fermi level or mass.", "undoped_gap_eV": 1.091, "conduction_edge": {"note": "It isn't well defined, since the dopant spreads its weight over levels that lie well apart.", "split_between": [{"shift_eV": -0.339, "weight_percent": 45}, {"shift_eV": 0.015, "weight_percent": 24}, {"shift_eV": 0.248, "weight_percent": 29}]}, "valence_edge": {"shift_eV": -0.093, "weight_kept_percent": 97, "on_the_dopant_percent": 1.7}, "gap_between_the_cell's_filled_and_empty_bands_at_the_k_points_run_eV": 0.034, "next_valleys": [{"band": "conduction", "at": "L", "from_the_edge_when_undoped_eV": 0.427, "change_eV": null}], "impurity_bands_in_the_gap": [{"range_at_its_few_k_points_eV": [0.46, 1.09], "on_the_dopant_percent": 14, "on_its_neighbours_percent": 36, "can_hold_electrons": 2}], "energies_looked_at_eV": [-1.1, 3.0], "notes": ["Its k-mesh is too coarse to give a wide band's mean level or filling, and may part one such band into several entries."]}, "r²SCAN, a meta-GGA": {"k_mesh": "6×6×6, shifted off Γ", "spin": "It was started with a moment, and lost it.", "outcome": "The dopant mixes so strongly with the host's conduction band that its electrons are neither clearly free nor clearly bound, so they are given no number, Fermi level or mass.", "undoped_gap_eV": 0.774, "conduction_edge": {"note": "It isn't well defined, since the dopant spreads its weight over levels that lie well apart.", "split_between": [{"shift_eV": -0.251, "weight_percent": 53}, {"shift_eV": 0.017, "weight_percent": 19}, {"shift_eV": 0.259, "weight_percent": 27}]}, "valence_edge": {"shift_eV": -0.096, "weight_kept_percent": 97, "on_the_dopant_percent": 1.8}, "next_valleys": [{"band": "conduction", "at": "L", "from_the_edge_when_undoped_eV": 0.421, "change_eV": null}], "impurity_bands_in_the_gap": [{"mean_eV": 0.76, "range_eV": [0.28, 0.95], "filled_percent": 91, "on_the_dopant_percent": 13, "on_its_neighbours_percent": 36, "can_hold_electrons": 2}], "energies_looked_at_eV": [-1.1, 2.0]}, "TASK, a meta-GGA made for band gaps": {"k_mesh": "6×6×6, shifted off Γ", "spin": "It was started with a moment, and lost it.", "outcome": "The dopant mixes so strongly with the host's conduction band that its electrons are neither clearly free nor clearly bound, so they are given no number, Fermi level or mass.", "undoped_gap_eV": 1.105, "conduction_edge": {"note": "It isn't well defined, since the dopant spreads its weight over levels that lie well apart.", "split_between": [{"shift_eV": -0.337, "weight_percent": 45}, {"shift_eV": -0.015, "weight_percent": 20}, {"shift_eV": 0.246, "weight_percent": 33}]}, "valence_edge": {"shift_eV": -0.102, "weight_kept_percent": 97, "on_the_dopant_percent": 1.8}, "gap_between_the_cell's_filled_and_empty_bands_at_the_k_points_run_eV": -0.075, "next_valleys": [{"band": "conduction", "at": "L", "from_the_edge_when_undoped_eV": 0.541, "change_eV": null}], "impurity_bands_in_the_gap": [{"mean_eV": 1.01, "range_eV": [0.53, 1.2], "filled_percent": 95, "on_the_dopant_percent": 14, "on_its_neighbours_percent": 38, "can_hold_electrons": 2}], "energies_looked_at_eV": [-1.1, 2.4], "notes": ["The cell's own gap is negative, as its filled and empty bands overlap."]}, "LAK, a meta-GGA made for gaps and bonding": {"k_mesh": "6×6×6, shifted off Γ", "spin": "It was started with a moment, and lost it.", "outcome": "The dopant mixes so strongly with the host's conduction band that its electrons are neither clearly free nor clearly bound, so they are given no number, Fermi level or mass.", "undoped_gap_eV": 1.112, "conduction_edge": {"note": "It isn't well defined, since the dopant spreads its weight over levels that lie well apart.", "split_between": [{"shift_eV": -0.302, "weight_percent": 44}, {"shift_eV": -0.01, "weight_percent": 23}, {"shift_eV": 0.228, "weight_percent": 31}]}, "valence_edge": {"shift_eV": -0.093, "weight_kept_percent": 97, "on_the_dopant_percent": 1.6}, "gap_between_the_cell's_filled_and_empty_bands_at_the_k_points_run_eV": -0.061, "next_valleys": [{"band": "conduction", "at": "L", "from_the_edge_when_undoped_eV": 0.451, "change_eV": null}], "impurity_bands_in_the_gap": [{"mean_eV": 1.02, "range_eV": [0.58, 1.19], "filled_percent": 95, "on_the_dopant_percent": 15, "on_its_neighbours_percent": 39, "can_hold_electrons": 2}], "energies_looked_at_eV": [-1.1, 2.4], "notes": ["The cell's own gap is negative, as its filled and empty bands overlap."]}}, "run_times": ["PBEsol relaxation of a doped cell in VASP, 6 runs (64 atoms): 223 to 365 s each on 8 vCPUs (AMD EPYC, Intel Xeon).", "r²SCAN relaxation of a doped cell in VASP, 3 runs (64 atoms): 284 to 655 s each on 16 vCPUs (AMD EPYC, Intel Xeon).", "r²SCAN relaxation of a doped cell in VASP (64 atoms): 660 s on 32 vCPUs (Intel Xeon).", "r²SCAN bands of the doped cell in VASP (64 atoms): 451 s on 16 vCPUs (AMD EPYC).", "r²SCAN stress of the doped cell in VASP (64 atoms): 1,781 s on 16 vCPUs (AMD EPYC).", "r²SCAN stress of the undoped cell in VASP (64 atoms): 574 s on 16 vCPUs (AMD EPYC).", "r²SCAN bands of the doped cell in VASP (64 atoms): 504 s on 32 vCPUs (AMD EPYC).", "r²SCAN bands of the undoped cell in VASP (64 atoms): 574 s on 16 vCPUs (AMD EPYC).", "TASK bands of the doped cell in VASP (64 atoms): 1,264 s on 32 vCPUs (AMD EPYC).", "TASK bands of the undoped cell in VASP (64 atoms): 514 s on 16 vCPUs (AMD EPYC).", "TASK bands of the undoped cell with carriers in a uniform background in VASP (64 atoms): 379 s on 16 vCPUs (AMD EPYC).", "LAK bands of the doped cell in VASP (64 atoms): 940 s on 32 vCPUs (AMD EPYC).", "LAK bands of the undoped cell in VASP (64 atoms): 354 s on 16 vCPUs (AMD EPYC).", "LAK bands of the undoped cell with carriers in a uniform background in VASP (64 atoms): 543 s on 16 vCPUs (Intel Xeon).", "HSE06 bands of the doped cell in VASP (64 atoms): 1,567 s on 32 vCPUs (AMD EPYC).", "HSE06 bands of the undoped cell in VASP (64 atoms): 913 s on 32 vCPUs (Intel Xeon).", "HSE06 bands of the undoped cell with carriers in a uniform background in VASP (64 atoms): 1,276 s on 32 vCPUs (AMD EPYC)."]}